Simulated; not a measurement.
{"material": "amorphous SiO₂/largely crystalline HfO₂ with an oxide layer of 75% La and 25% B", "family": "dipole layers between amorphous silica and largely crystalline hafnia", "design": {"dopant": "B", "codopant": "La", "share": 75}, "added_cations_1e14_per_cm2": {"B": 1.81, "La": 5.44}, "method": "Learned potentials made this structure. NEP89 quenched the two films, and PET-MAD relaxed them, and then, with every mass set to 25 u, melted the middle of the stack at 5000 K, held it at 3200 K for 4.5 ps, cooled it to 1400 K in 9 ps and then to 100 K, and relaxed it. r²SCAN at 500 eV (PAW, Γ point, dipole correction) then relaxed it for up to 12 steps, towards 0.12 eV/Å. Atoms tagged 0 stayed where the potentials put them, and those tagged 2 moved as one body. The undoped stacks' and crystalline oxides' values were calculated beforehand in the DFT code, with the same PAW files. A threshold shift is the vacuum step of a blank, which is the same stack with a layer of HfO₂, less this stack's.", "check_against_measurements": "This method missed its check: for six elements, differences between mean shifts were 0.32 V off, where 0.25 was allowed and predicting no change gives 0.44. That supports a large change's direction, and not its size. The other quantities are unchecked.", "limits": "There is no silicon channel, gate metal or fixed charge, and the layer was put at the interface by hand. The potentials have no explicit long-range electrostatics. PET-MAD's energies favour large dipoles more than r²SCAN's do, so it probably exaggerates differences between layers. The slab's free faces can set its gap. The melt's height is fixed by an assumed volume for each oxide, which the added thickness mostly repeats.", "note": "This is one small glass. Its step scatters from glass to glass by 0.6 to 1.2 V, depending on the layer, so only the mean of many is a prediction. A state's shares are as the DFT code divides it among the atoms, and another division would give other shares.", "zero_of_the_shifts": "The blank only adds HfO₂ to HfO₂, which should shift nothing, yet its vacuum step lies 0.26 ± 0.05 V from that of the stack with no layer, for an unknown cause. So the zero of these shifts is unsure by about that much, and those from the blank were mostly more negative than the measured ones.", "threshold_shift_of_all_cells_V": {"mean": -0.609, "standard_error": 0.068, "cells": 127, "mean_from_the_stack_with_no_layer": -0.345}, "r2SCAN": {"vacuum_step_hafnia_less_silica_eV": -0.369, "slab_gap_eV": 4.059, "highest_filled_state_shares": {"O": 0.94, "Si": 0.02, "Hf": 0.01, "La": 0.02, "B": 0.0}, "lowest_empty_state_shares": {"O": 0.64, "Si": 0.17, "Hf": 0.05, "La": 0.13, "B": 0.01}, "threshold_shift_V": -1.0, "largest_force_left_eV_per_angstrom": 0.066, "dopants": {"B": {"effective_coordination_number": 2.96, "oxygen_bond_angstrom": 1.371, "share_of_its_oxygens_on_Si": 0.5, "share_of_its_oxygens_on_Hf": 0.33}, "La": {"effective_coordination_number": 4.97, "oxygen_bond_angstrom": 2.412, "share_of_its_oxygens_on_Si": 0.54, "share_of_its_oxygens_on_Hf": 0.42}}, "Si_O_Si_bridges": 42, "oxygens_on_one_Si": 12, "O_O_bonds": 0}, "structure_from_the_learned_potentials": {"cell_angstrom": [10.5, 10.5, 29.0], "elements": "O O Si O O O O Si Si O O Si O O O Si O O Si Si Si O O Si O O O Si O O Si Si O O O O O Si Si O O O Si Si O O Si O O Si O O O O O O O O O Si O Si Si O O O O Si Si O O Si Hf O O O Hf Hf O O O Hf O Hf O Hf Hf O O Hf Hf O O O O Hf O O O O Hf Hf O Hf Hf O O O O O O O O O Hf Hf Hf Hf O O O O O Hf O O Hf O O O O Hf O O O Hf Hf O O O Hf O O O O O La La B O O O La O B La O O O La La O O O", "tags": "10001011101011000110110111110011001110110101000100010101111001010000100011221212111121222222212221121212211211221112122212211111111212221122122111111111111111111111", "positions_angstrom": [[10.073, 3.241, 9.909], [0.514, 7.755, 7.98], [7.578, 5.099, 6.019], [5.448, 2.96, 7.373], [9.845, 1.13, 11.428], [6.96, 9.418, 5.802], [9.574, 7.824, 11.879], [9.641, 4.653, 10.601], [2.67, 0.534, 9.424], [1.35, 4.02, 5.434], [2.784, 10.038, 14.714], [0.034, 3.964, 6.419], [1.308, 1.318, 9.724], [3.286, 2.178, 14.079], [3.249, 5.728, 5.665], [6.077, 6.374, 8.272], [7.47, 6.648, 5.445], [9.785, 5.937, 9.603], [10.219, 1.603, 9.913], [3.808, 7.034, 6.429], [7.262, 5.356, 12.099], [8.129, 4.441, 11.088], [5.039, 7.69, 5.6], [7.5, 10.03, 14.124], [1.607, 7.189, 12.1], [7.762, 9.3, 10.389], [6.376, 1.057, 10.78], [4.887, 4.976, 10.661], [6.71, 7.757, 7.706], [0.316, 5.029, 7.61], [6.573, 10.352, 9.756], [2.259, 1.051, 14.7], [4.504, 6.445, 7.803], [2.979, 3.756, 7.506], [7.73, 5.498, 13.619], [1.711, 1.712, 16.148], [10.446, 5.192, 11.924], [4.164, 3.02, 8.33], [0.092, 6.719, 12.546], [9.507, 2.89, 13.526], [4.05, 3.232, 5.182], [1.888, 6.221, 9.544], [5.555, 2.891, 5.766], [9.921, 1.427, 13.05], [9.461, 0.794, 8.613], [3.743, 1.508, 8.738], [9.966, 0.881, 7.083], [7.411, 8.78, 13.059], [0.534, 10.145, 6.771], [2.902, 4.169, 5.914], [2.411, 9.718, 8.51], [5.829, 5.94, 9.784], [6.595, 4.036, 5.254], [5.797, 4.571, 11.963], [0.008, 2.388, 6.806], [7.742, 9.316, 15.568], [3.531, 8.044, 10.598], [3.584, 5.603, 11.364], [5.294, 9.307, 9.812], [0.559, 6.25, 8.621], [9.084, 4.483, 5.853], [8.012, 8.261, 11.624], [1.488, 8.949, 7.424], [4.459, 3.702, 9.779], [8.576, 0.774, 6.273], [6.12, 1.372, 5.591], [6.996, 5.216, 7.554], [7.029, 0.372, 6.528], [2.601, 6.79, 10.887], [2.605, 8.134, 6.538], [6.599, 0.377, 8.152], [6.583, 7.89, 6.081], [1.751, 2.006, 18.35], [3.036, 8.991, 20.126], [6.527, 5.554, 23.81], [1.608, 0.306, 22.004], [4.3, 3.78, 19.721], [2.719, 9.053, 22.286], [6.174, 0.369, 13.97], [9.385, 3.805, 21.806], [3.151, 7.501, 17.942], [1.677, 5.451, 18.308], [8.446, 7.442, 18.226], [9.637, 3.746, 19.688], [4.085, 2.056, 23.774], [1.706, 9.049, 18.431], [0.133, 0.303, 23.391], [4.138, 0.307, 21.81], [9.334, 2.056, 23.765], [2.722, 2.056, 22.295], [7.969, 5.554, 22.282], [9.332, 5.559, 23.761], [6.529, 9.049, 23.811], [5.896, 0.235, 18.126], [1.276, 2.054, 23.818], [5.384, 0.301, 23.395], [4.136, 3.803, 21.811], [0.279, 9.076, 19.935], [0.508, 0.358, 18.172], [6.854, 3.802, 22.003], [4.372, 7.305, 19.49], [5.382, 7.301, 23.388], [8.238, 5.654, 20.139], [5.383, 3.802, 23.396], [7.971, 2.053, 22.288], [8.114, 3.827, 18.336], [0.493, 3.729, 18.033], [1.605, 3.804, 22.005], [6.019, 3.207, 14.627], [5.539, 8.974, 19.867], [9.383, 7.303, 21.799], [6.855, 0.303, 22.001], [3.127, 3.714, 18.069], [7.645, 5.569, 16.314], [7.093, 1.957, 18.23], [0.13, 3.804, 23.394], [7.05, 9.075, 18.496], [2.719, 5.556, 22.288], [1.275, 5.557, 23.812], [9.387, 0.308, 21.803], [0.692, 7.204, 18.315], [4.133, 7.302, 21.804], [6.528, 2.05, 23.814], [4.432, 0.294, 19.634], [8.233, 1.951, 20.093], [0.309, 2.063, 19.92], [9.659, 0.325, 19.751], [5.531, 2.206, 19.624], [0.253, 5.423, 19.921], [3.01, 5.587, 20.029], [2.993, 2.068, 20.121], [0.13, 7.304, 23.386], [8.222, 9.135, 20.168], [1.602, 7.304, 21.994], [4.085, 9.052, 23.761], [7.969, 9.053, 22.28], [7.257, 5.744, 18.304], [5.489, 5.395, 19.319], [6.853, 7.303, 21.993], [1.277, 9.051, 23.811], [9.758, 7.26, 19.749], [9.334, 9.055, 23.756], [4.084, 5.557, 23.766], [0.819, 0.996, 13.782], [8.896, 0.324, 13.756], [0.079, 6.598, 14.143], [9.371, 4.562, 15.05], [3.78, 4.055, 15.681], [6.511, 2.825, 15.837], [3.383, 10.412, 10.76], [0.958, 8.975, 16.48], [1.902, 5.457, 16.277], [2.298, 7.628, 15.224], [7.195, 6.87, 11.511], [4.093, 9.255, 10.407], [6.462, 7.068, 15.129], [4.382, 6.288, 15.034], [3.033, 0.278, 18.234], [5.722, 3.086, 16.982], [9.945, 0.066, 16.11], [5.305, 1.906, 12.699], [5.954, 7.429, 17.825], [8.433, 0.24, 18.074], [7.71, 2.2, 16.15]]}, "structure_after_r2SCAN": {"cell_angstrom": [10.5, 10.5, 29.0], "elements": "O O Si O O O O Si Si O O Si O O O Si O O Si Si Si O O Si O O O Si O O Si Si O O O O O Si Si O O O Si Si O O Si O O Si O O O O O O O O O Si O Si Si O O O O Si Si O O Si Hf O O O Hf Hf O O O Hf O Hf O Hf Hf O O Hf Hf O O O O Hf O O O O Hf Hf O Hf Hf O O O O O O O O O Hf Hf Hf Hf O O O O O Hf O O Hf O O O O Hf O O O Hf Hf O O O Hf O O O O O La La B O O O La O B La O O O La La O O O", "tags": "10001011101011000110110111110011001110110101000100010101111001010000100011221212111121222222212221121212211211221112122212211111111212221122122111111111111111111111", "positions_angstrom": [[10.2, 3.253, 9.818], [0.514, 7.755, 7.98], [7.578, 5.099, 6.019], [5.448, 2.96, 7.373], [9.722, 1.155, 11.328], [6.96, 9.418, 5.802], [9.648, 7.874, 11.741], [9.679, 4.622, 10.527], [2.686, 0.521, 9.432], [1.35, 4.02, 5.434], [2.823, 9.988, 14.34], [0.034, 3.964, 6.419], [1.316, 1.267, 9.76], [3.08, 2.126, 13.619], [3.249, 5.728, 5.665], [6.077, 6.374, 8.272], [7.47, 6.648, 5.445], [9.765, 5.94, 9.56], [10.232, 1.612, 9.875], [3.808, 7.034, 6.429], [7.352, 5.247, 11.981], [8.168, 4.302, 10.953], [5.039, 7.69, 5.6], [7.332, 9.983, 13.946], [1.633, 7.168, 12.085], [7.814, 9.221, 10.245], [6.465, 0.995, 10.724], [4.896, 4.972, 10.645], [6.71, 7.757, 7.706], [0.316, 5.029, 7.61], [6.623, 10.287, 9.716], [2.192, 0.952, 14.356], [4.504, 6.445, 7.803], [2.979, 3.756, 7.506], [7.849, 5.383, 13.47], [1.743, 1.684, 15.793], [10.458, 5.202, 11.842], [4.164, 3.02, 8.33], [0.078, 6.732, 12.455], [9.621, 2.878, 13.475], [4.05, 3.232, 5.182], [1.893, 6.222, 9.529], [5.555, 2.891, 5.766], [9.809, 1.402, 12.942], [9.461, 0.794, 8.613], [3.743, 1.508, 8.738], [9.966, 0.881, 7.083], [7.38, 8.72, 12.878], [0.534, 10.145, 6.771], [2.902, 4.169, 5.914], [2.411, 9.718, 8.51], [5.797, 5.964, 9.773], [6.595, 4.036, 5.254], [5.847, 4.547, 11.884], [0.008, 2.388, 6.806], [7.596, 9.251, 15.383], [3.544, 8.035, 10.59], [3.585, 5.579, 11.343], [5.327, 9.261, 9.79], [0.559, 6.25, 8.621], [9.084, 4.483, 5.853], [8.065, 8.202, 11.491], [1.488, 8.949, 7.424], [4.468, 3.69, 9.772], [8.576, 0.774, 6.273], [6.12, 1.372, 5.591], [6.996, 5.216, 7.554], [7.029, 0.372, 6.528], [2.62, 6.779, 10.867], [2.605, 8.134, 6.538], [6.599, 0.377, 8.152], [6.583, 7.89, 6.081], [1.716, 1.947, 17.949], [3.021, 8.93, 19.703], [6.509, 5.506, 23.384], [1.59, 0.258, 21.578], [4.267, 3.728, 19.302], [2.701, 9.005, 21.86], [5.946, 0.203, 13.771], [9.367, 3.756, 21.379], [3.118, 7.437, 17.512], [1.624, 5.395, 17.922], [8.408, 7.389, 17.825], [9.603, 3.689, 19.274], [4.067, 2.008, 23.348], [1.684, 9.001, 18.052], [0.115, 0.255, 22.965], [4.12, 0.259, 21.384], [9.316, 2.008, 23.339], [2.704, 2.008, 21.868], [7.951, 5.505, 21.856], [9.314, 5.511, 23.335], [6.511, 9.001, 23.384], [5.851, 0.21, 17.712], [1.258, 2.006, 23.392], [5.366, 0.252, 22.969], [4.118, 3.755, 21.384], [0.252, 9.026, 19.536], [0.481, 0.293, 17.777], [6.836, 3.754, 21.577], [4.346, 7.251, 19.066], [5.364, 7.253, 22.962], [8.23, 5.599, 19.736], [5.365, 3.754, 22.97], [7.953, 2.005, 21.861], [8.085, 3.776, 17.944], [0.392, 3.685, 17.564], [1.587, 3.756, 21.578], [5.816, 3.116, 14.327], [5.512, 8.921, 19.406], [9.365, 7.255, 21.372], [6.837, 0.254, 21.574], [3.042, 3.681, 17.674], [7.652, 5.493, 16.017], [7.043, 1.924, 17.857], [0.112, 3.756, 22.967], [7.015, 9.035, 18.025], [2.701, 5.508, 21.862], [1.257, 5.508, 23.386], [9.369, 0.26, 21.377], [0.66, 7.156, 17.914], [4.115, 7.253, 21.378], [6.51, 2.002, 23.388], [4.413, 0.245, 19.218], [8.208, 1.907, 19.684], [0.284, 2.022, 19.497], [9.62, 0.272, 19.339], [5.496, 2.155, 19.25], [0.23, 5.36, 19.499], [2.976, 5.542, 19.612], [2.964, 2.025, 19.698], [0.112, 7.255, 22.959], [8.185, 9.102, 19.725], [1.584, 7.256, 21.567], [4.067, 9.004, 23.334], [7.951, 9.005, 21.854], [7.207, 5.685, 17.958], [5.452, 5.353, 18.969], [6.835, 7.255, 21.567], [1.259, 9.003, 23.384], [9.728, 7.218, 19.332], [9.316, 9.006, 23.329], [4.066, 5.508, 23.339], [0.668, 0.758, 13.596], [8.67, 0.376, 13.578], [0.008, 6.67, 14.038], [9.57, 4.57, 15.034], [3.625, 3.94, 15.296], [6.38, 2.82, 15.528], [3.445, 10.406, 10.744], [0.972, 8.915, 16.106], [1.746, 5.365, 15.868], [2.346, 7.58, 14.89], [7.356, 6.757, 11.363], [4.131, 9.232, 10.389], [6.427, 6.938, 14.834], [4.334, 6.165, 14.714], [3.002, 0.232, 17.835], [5.644, 3.16, 16.69], [9.885, -0.113, 15.772], [5.176, 1.796, 12.475], [5.913, 7.347, 17.409], [8.394, 0.217, 17.673], [7.557, 2.162, 15.797]]}, "run_times": ["melt and quench of 2 cells with the learned potential PET-MAD, 64 runs (164 atoms): 2,073 to 5,187 s each on 4 vCPUs (AMD EPYC, Intel Xeon).", "r²SCAN relaxation, 127 runs (164 atoms): 141 to 1,256 s each on 16 vCPUs (AMD EPYC, Intel Xeon).", "HSE06 single point, 4 runs (164 atoms): 614 to 1,033 s each on 16 vCPUs (Intel Xeon)."]}